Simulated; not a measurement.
{"formula": "Sc3Ir4Zn", "space_group": "P4/mmm", "property": "surface energy and work function", "of": {"face": "(1 1 0)", "termination": "Sc3Ir4Zn, with Sc3Ir4Zn at 2.25 Å beneath it as cut"}, "method": {"name": "r²SCAN on a slab", "program": "dft", "known_error": "In our r²SCAN tests, work functions were 0.2 eV too low on average and up to 0.7 (37 faces of 16 crystals), and five elements' mean surface energies within 21% of measurement; compounds' are untested."}, "notes": ["The surface stress is rough: in our test on one face of a metal, it went from 0.8 to 1.9 N/m with the mesh and the thickness.", "The cut breaks 21.4 Sc–Ir (2.74 to 2.79 Å), 14.3 Ir–Ir (3.18 Å), 10.7 Sc–Sc (3.18 Å) and 7.1 Ir–Zn (2.66 Å) bonds per nm², for the two new faces together.", "The slab is bare and stoichiometric. A learned potential (PET-OMat) chose its cut and starting positions, from which r²SCAN relaxed it. A reconstruction may have been missed, and no other thickness was tried.", "The values leave out spin–orbit coupling."], "structure": {"cell": {"a": 3.179, "c": 12.484}, "sites": [["Sc", "1a", 0, 0, 0], ["Sc", "2g", 0, 0, 0.261], ["Ir", "2h", 0.5, 0.5, 0.1288], ["Ir", "2h", 0.5, 0.5, 0.3865], ["Zn", "1b", 0, 0, 0.5]], "relaxed_in": "r²SCAN", "starting_structure": "a calculated one from the Alexandria database", "slab": {"atoms": 40, "thickness_A": 11.2, "surface_cell": {"a": 4.5, "b": 12.48, "gamma": 90.0}}}, "values": {"surface_energy_J_per_m2": 2.06, "work_function_eV": 4.35, "tensile_surface_stress_averaged_over_directions_N_per_m": 3.0, "outer_atoms_move_out_from_slab_middle_A": {"Sc": 0.12, "Ir": {"least": -0.21, "greatest": -0.09}, "Zn": 0.06}}, "ground_state": {"method": "r²SCAN", "program": "dft", "energy_above_hull_meV_per_atom": 3, "magnetic_order": "none"}, "run_times": {"this_property": ["The learned potential PET-OMat, first guess at the structure, which DFT may not use (8 atoms): 8 s on 4 vCPUs (AMD EPYC).", "The learned potential PET-OMat, screening and relaxations of candidate slabs, 3 runs (at most 112 atoms): from 19 s (1 face) to 2.8 min (15 faces) on 16 vCPUs (AMD EPYC), summing to 3.7 min.", "r²SCAN relaxation in a fixed cell, 2 runs (cell with vacuum, 4 steps): 13 s (8 atoms, 144 k-points) and 74 s (40 atoms, 27 k-points) on 4 vCPUs (Intel Xeon 6975P-C).", "r²SCAN single point, 4 runs: from 35 s (8 atoms, 289 k-points, cell with vacuum) to 1.9 min (40 atoms, 65 k-points, cell with vacuum) on 4 vCPUs (Intel Xeon), summing to 3.8 min.", "r²SCAN relaxation in a fixed cell, 2 runs (32 atoms, 36 k-points, cell with vacuum, 5 steps): 33 to 74 s each on 16 vCPUs.", "r²SCAN single point, 2 runs (32 atoms, 85 k-points, cell with vacuum): 51 to 73 s each on 16 vCPUs (Intel Xeon).", "r²SCAN single point (8 atoms, 1,785 k-points): 82 s on 4 vCPUs (Intel Xeon).", "Together these used 2.5 vCPU-hours.", "These runs were for 4 cuts of its faces together."]}}